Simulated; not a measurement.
{"material": "amorphous Al₀.₉Ba₀.₁O₁.₄₅ on monolayer MoSe₂", "family": "amorphous insulators on monolayer channels", "design": {"channel": "MoSe2", "host": "Al", "guest": "Ba", "share": 0.1, "nitrogen": 0}, "what": "one cell of amorphous Al₀.₉Ba₀.₁O₁.₄₅", "formula": "Al44Ba5O71", "method": "Quenched from the melt with the learned potential PET-MAD, which also gave the vibrations, and relaxed with its cell in r²SCAN (our DFT code). The gap with vibrations is from one snapshot, so its difference from the gap at rest is noisy. A gap is at Γ. It passes over one filled level for every 20 anions, and up to as many empty ones that are spread over fewer than ten atoms. Our DFT code is version 0.2.0, and VASP is version 6.6.1, in our patched build r10. PET-MAD gives forces in two ways, as the gradient of its energy and by a quicker direct prediction, which needn't agree with it. This cell was quenched with the gradient, and the glasses in the method's own check against measurements with the direct forces. The optical permittivity is from r²SCAN in VASP.", "check_against_measurements": {"summary": "This method failed its check, against 20 barriers for holes by photoemission on MoS₂ and WS₂ of one or more layers. A change of insulator was 1.31 eV off (root mean square), where 0.5 was allowed and predicting no change gives 1.28. The values were 1.0 eV off, and the worst, one each of TiO₂ and ZnO, 2.5 eV. Three changes of channel on silica were 0.95 eV off, against 0.57. Six conduction edges by internal photoemission were from 0.4 eV too low to 1.4 eV too high. These figures are from before hydrogen was tethered to the anions in the melt. The channel's gap, which the barrier for electrons subtracts, is unchecked, as are the density, the permittivity and the bonds.", "properties": {}}, "caveats": ["By our own rule, a cell is partly crystallised if its cations' strongest Bragg peak is over half a perfect crystal's. Glassy ones have 0.15 to 0.4 of it, and some lie between.", "The hybrid's gaps of these glasses can miss those of real films by about 2 eV either way. Silica's is 9.9 eV against a measured 8.9 (Afanas'ev and Stesmans, 2000)."], "quench_ps": 13.8, "partly_crystallised": false, "density_g_cm3": 3.097, "optical_permittivity_zz": 2.622, "gap_ev": {"r2scan": 4.229, "hse06": 5.273, "dielectric_dependent_pbe0": 7.311, "dielectric_dependent_pbe0_with_vibrations": 6.788}, "cations": {"Al": {"anions_around": 4.227, "median_bond_angstrom": 1.781}, "Ba": {"anions_around": 7.0, "median_bond_angstrom": 2.749}}, "largest_force_left_ev_angstrom": 0.061, "structure_from_learned_potential": {"lattice_angstrom": [[11.769, 0.0, 0.0], [0.0, 11.769, 0.0], [0.0, 0.0, 11.769]], "sites_fractional": [["O", 0.7899, 0.8046, 0.7466], ["O", 0.2221, 0.2657, 0.7556], ["Ba", 0.2166, 0.0772, 0.4444], ["O", 0.0059, 0.2477, 0.3715], ["O", 0.4003, 0.4834, 0.4392], ["Al", 0.1018, 0.0044, 0.6917], ["Al", 0.9028, 0.4863, 0.6206], ["O", 0.0564, 0.0869, 0.9659], ["O", 0.6464, 0.145, 0.2711], ["Ba", 0.4022, 0.8421, 0.6654], ["O", 0.1623, 0.9188, 0.5832], ["O", 0.2008, 0.715, 0.6654], ["Al", 0.6383, 0.8679, 0.2348], ["O", 0.1308, 0.4415, 0.1186], ["Al", 0.0409, 0.7424, 0.9418], ["O", 0.2959, 0.9076, 0.2568], ["Al", 0.5791, 0.6129, 0.2746], ["O", 0.1933, 0.4796, 0.697], ["O", 0.4293, 0.3896, 0.7727], ["Al", 0.5343, 0.1224, 0.8192], ["Al", 0.2801, 0.4014, 0.7768], ["Al", 0.934, 0.1658, 0.9977], ["Al", 0.7101, 0.7187, 0.6577], ["Al", 0.3987, 0.162, 0.0229], ["Al", 0.9883, 0.3639, 0.451], ["O", 0.6194, 0.6338, 0.7553], ["O", 0.6537, 0.1469, 0.9142], ["O", 0.8751, 0.6292, 0.3712], ["Al", 0.7045, 0.5071, 0.7296], ["O", 0.8242, 0.4399, 0.2486], ["Ba", 0.12, 0.7945, 0.2321], ["O", 0.5713, 0.1995, 0.6995], ["O", 0.2163, 0.0221, 0.8003], ["Al", 0.9945, 0.1654, 0.2537], ["O", 0.4528, 0.6815, 0.3164], ["Al", 0.6016, 0.9266, 0.4776], ["Ba", 0.8195, 0.6476, 0.1361], ["O", 0.1071, 0.8764, 0.9567], ["O", 0.0106, 0.5887, 0.5961], ["O", 0.6666, 0.7279, 0.2479], ["Al", 0.136, 0.2809, 0.6273], ["Al", 0.3011, 0.1387, 0.7541], ["Al", 0.5472, 0.3454, 0.694], ["Al", 0.7901, 0.5079, 0.3765], ["O", 0.9024, 0.4664, 0.0174], ["Al", 0.9251, 0.3963, 0.88], ["O", 0.9361, 0.2435, 0.1264], ["O", 0.4842, 0.3173, 0.5413], ["O", 0.2617, 0.3327, 0.2923], ["O", 0.0106, 0.3596, 0.6017], ["Al", 0.9666, 0.9584, 0.9175], ["O", 0.4944, 0.8888, 0.2182], ["Al", 0.574, 0.3835, 0.1368], ["Al", 0.5307, 0.9088, 0.9172], ["Al", 0.7048, 0.2881, 0.9227], ["O", 0.8597, 0.2647, 0.9063], ["O", 0.5242, 0.9804, 0.7875], ["O", 0.6016, 0.5245, 0.1621], ["O", 0.7851, 0.5925, 0.6263], ["O", 0.4196, 0.1798, 0.4086], ["Al", 0.6975, 0.0267, 0.0134], ["Al", 0.3511, 0.3281, 0.4339], ["O", 0.3993, 0.1636, 0.8697], ["Al", 0.1751, 0.7784, 0.5346], ["O", 0.0712, 0.3922, 0.9164], ["O", 0.9786, 0.9735, 0.7698], ["O", 0.0978, 0.1354, 0.6247], ["O", 0.2345, 0.2965, 0.5176], ["O", 0.9079, 0.8164, 0.9479], ["O", 0.7077, 0.3327, 0.067], ["Al", 0.0029, 0.614, 0.4433], ["O", 0.6397, 0.8208, 0.5766], ["O", 0.3972, 0.1345, 0.1873], ["O", 0.5138, 0.3351, 0.2634], ["Al", 0.753, 0.0456, 0.2763], ["Al", 0.5104, 0.1913, 0.2881], ["O", 0.2995, 0.7449, 0.4479], ["O", 0.618, 0.4514, 0.6167], ["Al", 0.8436, 0.3669, 0.1266], ["O", 0.6817, 0.9073, 0.9262], ["O", 0.4854, 0.3069, 0.0248], ["O", 0.0743, 0.7414, 0.4333], ["O", 0.4587, 0.9047, 0.4505], ["O", 0.0464, 0.661, 0.0677], ["Al", 0.3902, 0.9758, 0.1535], ["Al", 0.1173, 0.6028, 0.7081], ["O", 0.6946, 0.9317, 0.36], ["Al", 0.1844, 0.0055, 0.9476], ["Al", 0.0483, 0.523, 0.0115], ["Al", 0.4015, 0.8291, 0.3385], ["Al", 0.5451, 0.4499, 0.4845], ["O", 0.6375, 0.5284, 0.3943], ["O", 0.717, 0.9631, 0.1483], ["O", 0.6074, 0.0629, 0.5342], ["Al", 0.7715, 0.7926, 0.8903], ["Al", 0.1905, 0.3586, 0.0048], ["O", 0.1376, 0.1262, 0.2281], ["O", 0.8492, 0.0449, 0.9784], ["Al", 0.3383, 0.6111, 0.3819], ["O", 0.2921, 0.4295, 0.9259], ["O", 0.3726, 0.1021, 0.6311], ["O", 0.3019, 0.0174, 0.0342], ["O", 0.5073, 0.5374, 0.9539], ["O", 0.5131, 0.0192, 0.026], ["Al", 0.2545, 0.2101, 0.202], ["Al", 0.5692, 0.6549, 0.9], ["O", 0.4796, 0.7752, 0.8977], ["O", 0.8576, 0.4547, 0.7634], ["O", 0.7066, 0.6798, 0.9556], ["Al", 0.1684, 0.4558, 0.2701], ["O", 0.2363, 0.5849, 0.2806], ["O", 0.6518, 0.3818, 0.8181], ["Al", 0.4924, 0.1565, 0.5557], ["Al", 0.4442, 0.415, 0.9247], ["Ba", 0.7596, 0.0115, 0.6922], ["O", 0.2602, 0.24, 0.0547], ["O", 0.0616, 0.6217, 0.8549], ["O", 0.0632, 0.4793, 0.3812], ["O", 0.8538, 0.4278, 0.4854], ["O", 0.8975, 0.0582, 0.2718]]}, "structure_after_r2scan": {"lattice_angstrom": [[11.705, 0.458, 0.093], [0.458, 11.841, 0.071], [0.093, 0.071, 11.66]], "sites_fractional": [["O", 0.807, 0.7874, 0.7452], ["O", 0.2267, 0.2692, 0.7637], ["Ba", 0.2206, 0.0835, 0.4499], ["O", 0.9981, 0.2347, 0.3826], ["O", 0.393, 0.484, 0.4345], ["Al", 0.106, 0.012, 0.698], ["Al", 0.8998, 0.483, 0.6191], ["O", 0.06, 0.08, 0.9738], ["O", 0.6489, 0.1282, 0.2493], ["Ba", 0.4036, 0.8432, 0.6751], ["O", 0.1585, 0.9228, 0.585], ["O", 0.184, 0.7133, 0.6715], ["Al", 0.6319, 0.8622, 0.2297], ["O", 0.1298, 0.4413, 0.1173], ["Al", 0.0494, 0.7416, 0.9435], ["O", 0.2832, 0.9136, 0.2772], ["Al", 0.5672, 0.6088, 0.2647], ["O", 0.1881, 0.4746, 0.6922], ["O", 0.4295, 0.389, 0.7724], ["Al", 0.5421, 0.1243, 0.8174], ["Al", 0.2804, 0.4017, 0.7785], ["Al", 0.9355, 0.1659, 0.0063], ["Al", 0.7169, 0.7165, 0.6605], ["Al", 0.4139, 0.1639, 0.0231], ["Al", 0.9898, 0.3593, 0.4502], ["O", 0.6237, 0.6423, 0.7592], ["O", 0.6651, 0.1512, 0.9032], ["O", 0.8683, 0.6326, 0.3752], ["Al", 0.6953, 0.5062, 0.7238], ["O", 0.8147, 0.4544, 0.2443], ["Ba", 0.1161, 0.7994, 0.2355], ["O", 0.5738, 0.1972, 0.6923], ["O", 0.2258, 0.0177, 0.8037], ["Al", 0.9916, 0.1613, 0.2583], ["O", 0.4387, 0.6824, 0.3097], ["Al", 0.6032, 0.9221, 0.4756], ["Ba", 0.8325, 0.6604, 0.1444], ["O", 0.1153, 0.8698, 0.9573], ["O", 0.0005, 0.5875, 0.5982], ["O", 0.653, 0.7187, 0.2395], ["Al", 0.1439, 0.2907, 0.6335], ["Al", 0.3037, 0.1362, 0.7577], ["Al", 0.5491, 0.3445, 0.689], ["Al", 0.7848, 0.5152, 0.3796], ["O", 0.9008, 0.4723, 0.018], ["Al", 0.9258, 0.3983, 0.8817], ["O", 0.9323, 0.2461, 0.1338], ["O", 0.4888, 0.3168, 0.5338], ["O", 0.2628, 0.3351, 0.2893], ["O", 0.0105, 0.3607, 0.6023], ["Al", 0.9697, 0.9604, 0.9231], ["O", 0.486, 0.8931, 0.2217], ["Al", 0.568, 0.3768, 0.1375], ["Al", 0.5404, 0.9182, 0.9158], ["Al", 0.7102, 0.288, 0.9181], ["O", 0.8675, 0.2682, 0.9094], ["O", 0.5307, 0.9843, 0.7815], ["O", 0.5661, 0.5188, 0.1546], ["O", 0.7741, 0.5844, 0.6139], ["O", 0.4224, 0.1765, 0.4088], ["Al", 0.6998, 0.0281, 0.012], ["Al", 0.3539, 0.3286, 0.4295], ["O", 0.4026, 0.1635, 0.8699], ["Al", 0.1656, 0.7814, 0.5402], ["O", 0.073, 0.3923, 0.9146], ["O", 0.9818, 0.9825, 0.7745], ["O", 0.113, 0.145, 0.6375], ["O", 0.237, 0.3015, 0.5165], ["O", 0.914, 0.8209, 0.9491], ["O", 0.7074, 0.3361, 0.0639], ["Al", 0.9981, 0.6158, 0.4458], ["O", 0.6485, 0.8254, 0.5823], ["O", 0.3962, 0.1307, 0.1891], ["O", 0.5147, 0.3247, 0.2664], ["Al", 0.7597, 0.0251, 0.2658], ["Al", 0.5136, 0.1808, 0.2862], ["O", 0.2935, 0.7456, 0.4536], ["O", 0.603, 0.4591, 0.6143], ["Al", 0.8384, 0.3757, 0.1249], ["O", 0.6941, 0.9143, 0.9155], ["O", 0.4864, 0.3097, 0.0231], ["O", 0.0664, 0.741, 0.4395], ["O", 0.4609, 0.8946, 0.4574], ["O", 0.0514, 0.6604, 0.071], ["Al", 0.3693, 0.9776, 0.1715], ["Al", 0.1069, 0.6005, 0.7076], ["O", 0.6955, 0.9179, 0.3533], ["Al", 0.1912, 0.995, 0.9514], ["Al", 0.0471, 0.5261, 0.0057], ["Al", 0.3953, 0.8271, 0.3491], ["Al", 0.5393, 0.4503, 0.4789], ["O", 0.629, 0.528, 0.3887], ["O", 0.7232, 0.9409, 0.141], ["O", 0.6106, 0.0593, 0.5223], ["Al", 0.7815, 0.7895, 0.8903], ["Al", 0.1937, 0.3582, 0.0019], ["O", 0.1406, 0.1329, 0.229], ["O", 0.8525, 0.0498, 0.9923], ["Al", 0.3284, 0.6139, 0.3793], ["O", 0.2901, 0.4364, 0.9273], ["O", 0.3761, 0.1033, 0.6308], ["O", 0.3083, 0.0003, 0.0376], ["O", 0.5046, 0.5453, 0.9351], ["O", 0.5313, 0.0375, 0.0158], ["Al", 0.2528, 0.2146, 0.2011], ["Al", 0.5752, 0.6619, 0.9068], ["O", 0.4872, 0.7895, 0.9084], ["O", 0.8537, 0.4581, 0.765], ["O", 0.7121, 0.6856, 0.9623], ["Al", 0.1662, 0.4608, 0.267], ["O", 0.2234, 0.5898, 0.2828], ["O", 0.6538, 0.3777, 0.8078], ["Al", 0.4946, 0.1565, 0.5552], ["Al", 0.4443, 0.424, 0.9228], ["Ba", 0.7642, 0.9997, 0.6835], ["O", 0.2658, 0.2369, 0.0517], ["O", 0.0587, 0.6171, 0.8598], ["O", 0.0581, 0.4757, 0.3795], ["O", 0.8518, 0.4254, 0.4829], ["O", 0.9038, 0.0483, 0.267]]}, "run_times": ["r²SCAN and HSE06 on the channel in our DFT code, 2 runs (3 to 12 atoms): 10 to 58 s each on 16 vCPUs (AMD EPYC).", "melt and quench of the film with PET-MAD, 16 runs (154 atoms): 941 to 3,355 s each on 4 vCPUs (AMD EPYC, Intel Xeon).", "relaxation of the sheet on the film with PET-MAD and D3, 16 runs (190 atoms): 416 to 954 s each on 4 vCPUs (AMD EPYC, Intel Xeon).", "r²SCAN+rVV10 relaxation of the stack in our DFT code, 16 runs (190 atoms): 68 to 245 s each on 16 vCPUs (AMD EPYC, Intel Xeon).", "melt, quench and vibrations of the glass with PET-MAD, on its energy's gradient, 6 runs (120 atoms): 2,258 to 3,999 s each on 4 vCPUs (AMD EPYC, Intel Xeon).", "r²SCAN relaxation of the glass in our DFT code, 6 runs (120 atoms): 71 to 182 s each on 16 vCPUs (AMD EPYC, Intel Xeon).", "levels of the glass in our DFT code, once with HSE06 and twice with dielectric-dependent PBE0, 6 runs (120 atoms): 143 to 210 s each on 16 vCPUs (AMD EPYC)."]}